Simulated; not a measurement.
{"formula": "Tl3CrSe3", "space_group": "P2_1/m", "property": "relaxed structure and formation energy", "method": {"name": "r²SCAN+rVV10", "program": "our DFT code", "known_error": "On compounds with a large volume per atom in our tests, it missed measured formation enthalpies by 0.06 eV per atom and volumes by 1.7% on average. Its competing phases and elements may have used any of our builds. Put on one zero, their energies agreed within 0.13 meV per atom in nine of ten, but about one magnetic run in fifty ended in another state."}, "notes": ["A learned potential took the relaxation's first steps, and DFT finished it. No distortion of lower symmetry was looked for, except any that an order of spins or orbitals brings, so the crystal may be unstable against one.", "The values with spin–orbit coupling rest on a further run, with no atom moved and the spins started along c. All the others leave it out. In our tests on six compounds, our DFT code and VASP differed by 0.01 eV per atom on average in the coupling's effect on the formation energy.", "The hull is built from a list of measured and predicted phases of these elements, in the same method. Most of those were relaxed by a learned potential and then loosely by DFT, which in a few left the potential's cell as it was.", "In our tests the cohesive energies of 22 transition metals missed by 0.4 eV per atom on average, and a compound carries its elements' errors in proportion.", "Without spin–orbit coupling, which lowers free atoms of Tl, Pb, Bi and Po, the cohesive energy is too high.", "A label such as Tl1 counts that element's sites, in the structure's order.", "The formation energy is relative to hcp Tl, antiferromagnetic bcc Cr and trigonal Se.", "Our list of phases has no other structure of this formula, so none was compared.", "Its gap is called direct or indirect in the zone of the magnetic cell, which is twice as large as the crystal's primitive cell and folds its bands.", "Its band edges weren't searched for again with spin–orbit coupling, so its gap with that may be too wide. Its two gaps alone don't show whether spin–orbit coupling has inverted the bands.", "r²SCAN+rVV10 can choose the wrong magnetic order, or give one to a crystal that really has none."], "caution": "Some of these results are doubtful; see the notes after them.", "values": {"formation_energy_eV_per_atom": -0.576, "energy_above_hull_meV_per_atom": 18, "cohesive_energy_eV_per_atom": 3.28, "band_gap_eV": 0.19, "gap_is_direct": false, "least_direct_gap_eV": 0.58, "density_g_per_cm3": 8.07, "volume_Å3_per_atom": 26.53, "magnetic_order": "antiferromagnetic", "kind_of_order_is_decided_in_this_method": true, "net_moment_μB_per_formula_unit": 0.0, "formation_energy_with_spin_orbit_eV_per_atom": -0.53, "band_gap_with_spin_orbit_eV": 0.1, "dimensions_of_bonding": 3, "is_polar": false, "nearest_neighbours_Å": {"Cr–Se": 2.52, "Tl–Se": 2.96}, "neighbours": {"Tl1": "5 Se (1 at 3.00, 2 at 3.19 and 2 at 3.22 Å) and 6 Tl (2 at 3.76, 2 at 3.80 and 2 at 3.89 Å)", "Tl2": "3 Se (2 at 2.97 and 1 at 3.04 Å) and 4 Tl (2 at 3.74 and 2 at 3.76 Å)", "Tl3": "4 Se (2 at 2.96 and 2 at 3.20 Å) and 7 Tl at 3.74 to 3.99 Å", "Cr": "6 Se at 2.52 to 2.61 Å [CrSe₆ octahedron, angles 82 to 98°]", "Se1": "2 Cr at 2.61 Å (97° apart) and 4 Tl (1 at 3.00, 1 at 3.04 and 2 at 3.19 Å)", "Se2": "3 Cr (1 at 2.52 and 2 at 2.57 Å) and 3 Tl (1 at 3.20 and 2 at 3.22 Å)", "Se3": "1 Cr at 2.59 Å and 5 Tl (2 at 2.96, 2 at 2.97 and 1 at 3.20 Å)"}, "shortest_distances_of_other_pairs_Å": {"Cr–Cr": 3.77}, "lowest_mixture_of_other_formulas": [{"formula": "TlCrSe2", "space_group": "P-3m1", "share_of_atoms": 0.571, "formation_energy_eV_per_atom": -0.72, "structure_is_by_analogy": true}, {"formula": "Tl2Se", "space_group": "P3", "share_of_atoms": 0.429, "formation_energy_eV_per_atom": -0.424, "structure_is_by_analogy": true}], "energy_above_that_mixture_meV_per_atom": 18}, "structure": {"cell": {"a": 8.392, "b": 3.893, "c": 11.372, "beta": 88.59}, "sites": [["Tl", "2e", 0.1104, 0.25, 0.153], ["Tl", "2e", 0.141, 0.25, 0.6286], ["Tl", "2e", 0.666, 0.25, 0.6167], ["Cr", "2e", 0.6114, 0.25, 0.1137], ["Se", "2e", 0.1818, 0.25, 0.8936], ["Se", "2e", 0.5885, 0.25, 0.8932], ["Se", "2e", 0.5956, 0.25, 0.3415]], "relaxed_in": "r²SCAN+rVV10", "before_relaxation": {"source": "a calculated one from the Alexandria database", "space_group": "P2_1/m", "cell": {"a": 8.525, "b": 3.953, "c": 11.581, "beta": 90.32}, "sites": [["Tl", "2e", 0.1136, 0.25, 0.1455], ["Tl", "2e", 0.1369, 0.25, 0.6279], ["Tl", "2e", 0.6565, 0.25, 0.6187], ["Cr", "2e", 0.6118, 0.25, 0.1137], ["Se", "2e", 0.1854, 0.25, 0.8897], ["Se", "2e", 0.5835, 0.25, 0.8964], ["Se", "2e", 0.6011, 0.25, 0.3393]]}}, "notes_on_the_results": {"notes": ["Through its 5 Se, Tl1 shares edges with 4 Tl and 4 Cr, and corners with 5 Tl (Tl–Se–Tl 73 to 162°) and 4 Cr. Through its 3 Se, Tl2 shares edges with 1 Tl and 2 Cr, and corners with 9 Tl (Tl–Se–Tl 74 to 164°). Through its 4 Se, Tl3 shares edges with 3 Tl and 2 Cr, and corners with 8 Tl (Tl–Se–Tl 73 to 164°) and 2 Cr. Through its 6 Se, Cr shares edges with 8 Tl and 4 Cr, and corners with 6 Tl.", "Calculated moments can open a gap as narrow as this crystal's in one that is really a metal, as r²SCAN's do in TaSe₂, though a real gap may also be wider."]}, "run_times": {"relaxation_and_ground_state": ["The learned potential PET-OMat, first guess at the structure, which DFT may not use (14 atoms): 10 s on 4 vCPUs (AMD EPYC).", "Our DFT code, r²SCAN+rVV10 single point, 16 runs: from 12 s (14 atoms, 30 k-points, spin-polarised, light settings) to 86 s (28 atoms, 18 k-points, spin-polarised, light settings) on 4 vCPUs, summing to 9.0 min.", "Our DFT code, r²SCAN+rVV10 relaxation (14 atoms, 48 k-points, spin-polarised, 7 steps): 55 s on 4 vCPUs (AMD EPYC 9R45).", "Our DFT code, r²SCAN+rVV10 relaxation, 2 runs (spin-polarised): 22 s (14 atoms, 120 k-points, 2 steps) and 36 s (28 atoms, 60 k-points, 3 steps) on 16 vCPUs (AMD EPYC).", "Our DFT code, r²SCAN+rVV10 single point with band energies, 3 runs (28 atoms, 60 k-points, spin-polarised): from 44 s (bands at 19 k-points) to 93 s (bands at 86 k-points) on 16 vCPUs (AMD EPYC), summing to 3.3 min.", "Our DFT code, r²SCAN+rVV10 single point with band energies, 2 runs (28 atoms, spin-polarised): 4 s (20 k-points, bands at 14 k-points) and 4 s (60 k-points, bands at 11 k-points) on one H100 GPU.", "Our DFT code, r²SCAN+rVV10+SOC single point with band energies (28 atoms, 20 k-points, bands at 14 k-points): 33 s on one H100 GPU.", "Together these used 1.8 vCPU-hours and 41 s of an H100."]}}